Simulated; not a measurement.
{"formula": "C14H10CuN2O8", "space_group": "P-1", "property": "orbital make-up of the electronic states", "method": {"name": "r²SCAN+rVV10, with Löwdin's projections of the states", "program": "our DFT code", "known_error": "In our tests on 61 crystals, our DFT code and VASP agreed within 0.05 eV on a centre and 1 point on a share nine times in ten, but another choice of orbitals often changes a share by 10 to 60% of itself, and typically moves a centre by 0.1 eV, or by 0.3 for an early metal's d and 0.7 for a metal's p."}, "notes": ["Our DFT code projects the states on free atoms' orbitals, made orthogonal by Löwdin's method, and our own script averages over energy, so counts and shares are approximate.", "A shell's centre is the mean energy of the middle 80% of its filled states, over all its element's atoms, and its marks are the means around their 10% and 90% points. Its count includes its share of the bonds, so a formally empty shell has one too.", "Energies are from the valence-band top, and states are counted down to −12 eV. A shell may have gaps between its marks, so its centre is a mean and needn't be a level. Weight in a distant band can pull a mark far out, and the centre too.", "The shares of the highest filled and the lowest empty state are means over any states that are degenerate with them. Those within 0.3 eV can differ, since a flatter band nearby can outweigh that state.", "The rest of the states lies in shells that aren't named, such as most elements' outer s, or in no orbital, as between the atoms. Most metals' empty p shells aren't projected on, so their neighbours' counts and shares take in part of that weight.", "The remaining notes are on the crystal's structure and ground state.", "r²SCAN binds monovalent Cu in oxides too weakly against divalent Cu and the metal, by about 0.1 eV for each Cu atom in our test against measurement. So it makes Cu₂O unstable against CuO and Cu, though the real one is stable.", "Without a U, the gap in r²SCAN+rVV10 of a compound with moments on an open d shell can be several times too narrow.", "r²SCAN+rVV10 can choose the wrong magnetic order, or give one to a crystal that really has none."], "caution": "Some of these results are doubtful; see the notes after them.", "structure": {"cell": {"a": 3.586, "b": 9.893, "c": 10.113, "alpha": 114.38, "beta": 99.92, "gamma": 95.54}, "sites": [["N", "2i", 0.0404, 0.365, 0.6662], ["H", "2i", 0.0022, 0.6208, 0.1275], ["H", "2i", 0.0828, 0.3429, 0.4574], ["H", "2i", 0.2092, 0.4728, 0.713], ["H", "2i", 0.3009, 0.9167, 0.6713], ["H", "2i", 0.3852, 0.878, 0.2341], ["Cu", "1a", 0, 0, 0], ["C", "2i", 0.0358, 0.7128, 0.4826], ["C", "2i", 0.0791, 0.6925, 0.2463], ["C", "2i", 0.2489, 0.8575, 0.5511], ["C", "2i", 0.2921, 0.837, 0.3093], ["C", "2i", 0.3414, 0.2803, 0.2024], ["C", "2i", 0.3843, 0.9225, 0.4647], ["C", "2i", 0.4661, 0.2575, 0.0567], ["O", "2i", 0.1182, 0.167, 0.1952], ["O", "2i", 0.3255, 0.6388, 0.9471], ["O", "2i", 0.3416, 0.1243, 0.9485], ["O", "2i", 0.461, 0.4013, 0.3151]], "relaxed_in": "r²SCAN+rVV10", "starting_structure": "a measured one from the Crystallography Open Database"}, "values": {"filled_shells": {"N 2p": {"electrons_per_atom": 3.2, "centre_eV": -7.26, "lower_mark_eV": -11.0, "upper_mark_eV": -3.4}, "H 1s": {"electrons_per_atom": 0.6, "centre_eV": -7.04, "lower_mark_eV": -10.5, "upper_mark_eV": -4.4}, "Cu 3d": {"electrons_per_atom": 9.3, "centre_eV": -2.11, "lower_mark_eV": -4.5, "upper_mark_eV": -0.9}, "C 2p": {"electrons_per_atom": 2.4, "centre_eV": -6.06, "lower_mark_eV": -10.3, "upper_mark_eV": -2.4}, "O 2p": {"electrons_per_atom": 4.7, "centre_eV": -4.0, "lower_mark_eV": -7.9, "upper_mark_eV": -1.1}}, "shares_within_0.3_eV_of_the_valence_band_top_percent": {"O 2p": 66, "Cu 3d": 31, "C 2p": 1, "the rest": 2}, "shares_within_0.3_eV_of_the_conduction_band_bottom_percent": {"C 2p": 73, "N 2p": 24, "O 2p": 1, "the rest": 3}, "shares_of_the_highest_filled_state_percent": {"O 2p": 66, "Cu 3d": 31, "C 2p": 1, "the rest": 2}, "shares_of_the_lowest_empty_state_percent": {"C 2p": 75, "N 2p": 23, "the rest": 3}, "other_spins_edge_below_the_valence_band_top_eV": 0.58, "other_spins_edge_above_the_conduction_band_bottom_eV": 0.0, "top_and_bottom_have_opposite_spins": false}, "ground_state": {"method": "r²SCAN+rVV10", "program": "our DFT code", "energy_above_hull_meV_per_atom": 193, "magnetic_order": "ferromagnetic", "kind_of_order_is_decided_in_this_method": false}, "notes_on_the_results": {"notes": ["What a shell has below the lowest energy that is counted, as in the 2s bands of N, O and F, is left out, so its count can be short. That limit may run through a band here, so the marks and centres of N 2p, H 1s and C 2p may depend on it.", "The remaining notes are on the crystal's structure and ground state.", "The magnetic order is undecided, since the lowest states are too close to rank with confidence."]}, "run_times": {"this_property": ["Our DFT code, r²SCAN+rVV10 single point with density of states (35 atoms, 63 k-points, 784-point k-mesh for the density of states, spin-polarised): 2.3 min on 16 vCPUs (AMD EPYC)."]}}